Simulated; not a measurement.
{"property": "core-level binding energies and their shifts (XPS)", "molecule": "Bi(OtBu)3", "molecule_name": "tris(tert-butoxo)bismuth", "structure_from": "One conformer of a single free molecule, which r²SCAN+rVV10 in our DFT code relaxed from the learned potential OrbMol's. Some such vapours are largely dimers, and some of these compounds may never have been made.", "series": ["Core levels of compounds of Bi, as free molecules, changing the ligands"], "definition": "A binding energy is the energy that takes one electron out of that atom's core shell, with the other electrons relaxed and the nuclei held, as in the main line of an X-ray photoelectron spectrum (XPS). It counts from the vacuum level. A shift is this line less the other, so that a positive one is a higher binding energy. Its initial-state part is the change in the depth of the shell's Kohn–Sham level without a hole, and its final-state part is the rest, which is negative where the hole is better screened. Satellites, multiplets and vibrations are left out.", "method": "Plane-wave PAW DFT in VASP 6.6.1, in r²SCAN, HSE06, RPBE and PBEsol, all on that one structure, with a cutoff of 450 eV, real-space projectors, Gaussian smearing of 0.05 eV and a cube 19 Å wide, with the Coulomb kernel cut off. The PAW files are Bi_d, C, O and H. Each energy is the difference of two self-consistent total energies, with and without the hole (ΔSCF). The hole is spherical and has no spin, and the rest of the core is frozen. The runs have no spin. The electron leaves the molecule. With a hole the bands' fillings are held, with few or no empty bands, so VASP's warnings of too few bands and of their order are expected. The energy is minimised until a step gains under 3 meV, or for at most 40 steps (twice, if those still gain over 30), in PBEsol from the ground state's orbitals, and then in each other functional from the last one's. That aims at the state which grows out of the ground state, though where the hole pulls an empty level down, electrons can drift into it. Charges are Bader's, from critic2, and count the hole's own. They're only a rough guide to a shift, since a hole makes its atom's basin swell, and the border between two atoms of one element moves easily.", "scale": "The calculation gives only differences, so each functional is made to match one measured line of each element, which no shift depends on: Bi 4f7/2 at 157 eV from the Fermi level in bismuth (as given by the X-Ray Data Booklet), with HSE06 made to match r²SCAN on BiMe3 gas instead; C 1s at 290.84 eV in CH4 gas (as given by Wang and Chong, 2025); O 1s at 539.9 eV in H2O gas (as given by Ozaki et al., 2016). ", "known_errors": "Our lab check was on free molecules. r²SCAN missed 90 measured shifts between two gases or two atoms of one by 0.14 eV on average, or 7% of their mean size (HSE06 by 0.16 eV, RPBE by 0.21 eV and PBEsol by 0.17 eV), and by 0.8 at most, and had the right sign in 86 of the 86 of 0.2 eV or more. That met our own marks. It didn't cover all of this molecule's elements. The scale of Bi is set in a metallic crystal, and carries over to other materials less well. On such scales r²SCAN's binding energies of gases were off from measurements by -0.1 to +0.1 eV for Sn, -1.2 to -0.3 eV for Ti, -1.1 to -0.3 eV for Cr, +0.3 to +0.4 eV for Fe and +0.2 to +0.9 eV for Co (at most 0.3%), and no other element was tested. A distance between such a line and another element's has that error too, and shifts between like compounds should be surer. On the molecules by which we chose the PAW files, r²SCAN's shifts differed on average from those of all-electron PySCF, whose whole core relaxes, by 0.07 eV for Bi (2%; 3 molecules; 0.15 eV in the final-state part alone), 0.05 eV for C (1%; 10 molecules; 0.03 eV in the final-state part alone) and 0.03 eV for O (2%; 8 molecules; 0.05 eV in the final-state part alone). A line also depends on its structure: bonds 0.02 Å shorter moved one molecule's Hf 4f by 0.22 eV.", "lines": [{"line": "Bi 4f7/2", "atom": "Bi1", "which_is": "Bi bonded to 3 O", "atoms_like_it_with_itself": 1, "bond_lengths_ang": {"O": [2.05, 2.06, 2.09]}, "binding_energy_eV": {"r²SCAN": 164.57, "HSE06": 164.72, "RPBE": 164.4, "PBEsol": 164.48}, "shifts": [{"from": "free BiMe3's Bi bonded to 3 C", "eV": {"r²SCAN": 1.17, "HSE06": 1.32, "RPBE": 1.05, "PBEsol": 1.05}, "initial-state_part_in_r²SCAN_eV": 1.26, "final-state_part_in_r²SCAN_eV": -0.09}], "in_r²SCAN": {"bader_charge_without_and_with_the_hole_e": [1.74, 2.08]}}, {"line": "C 1s", "atom": "C2", "which_is": "C bonded to 3 H and C", "atoms_like_it_with_itself": 9, "bond_lengths_ang": {"H": [1.09, 1.09, 1.09], "C": [1.53]}, "binding_energy_eV": {"r²SCAN": 290.0, "HSE06": 290.01, "RPBE": 289.96, "PBEsol": 290.04}, "shifts": [{"from": "free CH4's C bonded to 4 H", "eV": {"r²SCAN": -0.84, "HSE06": -0.83, "RPBE": -0.88, "PBEsol": -0.8}, "initial-state_part_in_r²SCAN_eV": 0.06, "final-state_part_in_r²SCAN_eV": -0.9}], "in_r²SCAN": {"bader_charge_without_and_with_the_hole_e": [0.05, -1.11], "range_of_the_like_atoms'_initial-state_shifts_from_this_one_eV": [-0.33, 0.33]}}, {"line": "C 1s", "atom": "C3", "which_is": "C bonded to O and 3 C", "atoms_like_it_with_itself": 3, "bond_lengths_ang": {"O": [1.44], "C": [1.53, 1.53, 1.53]}, "binding_energy_eV": {"r²SCAN": 291.64, "HSE06": 291.71, "RPBE": 291.53, "PBEsol": 291.74}, "shifts": [{"from": "free CH4's C bonded to 4 H", "eV": {"r²SCAN": 0.8, "HSE06": 0.87, "RPBE": 0.69, "PBEsol": 0.9}, "initial-state_part_in_r²SCAN_eV": 2.13, "final-state_part_in_r²SCAN_eV": -1.33}], "in_r²SCAN": {"bader_charge_without_and_with_the_hole_e": [0.55, -0.53], "range_of_the_like_atoms'_initial-state_shifts_from_this_one_eV": [-0.26, 0.06]}}, {"line": "O 1s", "atom": "O4", "which_is": "O bonded to C and Bi", "atoms_like_it_with_itself": 3, "bond_lengths_ang": {"C": [1.44], "Bi": [2.05]}, "binding_energy_eV": {"r²SCAN": 535.96, "HSE06": 535.94, "RPBE": 535.85, "PBEsol": 536.12}, "shifts": [{"from": "free H2O's O bonded to 2 H", "eV": {"r²SCAN": -3.94, "HSE06": -3.96, "RPBE": -4.05, "PBEsol": -3.78}, "initial-state_part_in_r²SCAN_eV": -0.9, "final-state_part_in_r²SCAN_eV": -3.04}], "in_r²SCAN": {"bader_charge_without_and_with_the_hole_e": [-1.15, -0.7], "range_of_the_like_atoms'_initial-state_shifts_from_this_one_eV": [-0.02, 0.09]}}], "agreement_of_the_functionals": {"shifts_whose_sign_they_agree_on": 4, "shifts_whose_sign_they_disagree_on": 0, "their_mean_span": "0.21 eV, or 12% of the shifts' mean size"}, "structure": {"about": "In Å. The atoms with lines are numbered.", "atoms": ["Bi1 0.00 0.00 0.00", "C2 -3.78 0.76 1.86", "C3 -2.67 1.28 0.96", "O4 1.47 -0.24 1.41", "C -3.03 1.07 -0.51", "C -2.41 2.76 1.23", "O -1.50 0.54 1.32", "H -3.50 0.87 2.90", "H -4.71 1.31 1.69", "H -3.96 -0.30 1.66", "H -3.97 1.58 -0.76", "H -2.26 1.48 -1.16", "H -3.17 0.00 -0.72", "H -3.30 3.36 1.01", "H -2.15 2.91 2.28", "H -1.58 3.11 0.61", "C 0.59 2.06 -2.93", "C 1.24 2.36 -1.58", "C 1.46 3.86 -1.42", "C 2.57 1.63 -1.45", "O 0.35 1.99 -0.53", "H 0.42 0.99 -3.05", "H -0.37 2.57 -3.01", "H 1.23 2.39 -3.76", "H 0.50 4.39 -1.48", "H 2.11 4.25 -2.20", "H 1.90 4.07 -0.45", "H 2.99 1.77 -0.46", "H 3.29 1.98 -2.20", "H 2.45 0.55 -1.61", "C 3.10 0.11 3.07", "C 1.65 0.38 2.70", "C 0.70 -0.27 3.70", "C 1.40 1.88 2.62", "H 3.29 -0.97 3.09", "H 3.33 0.52 4.05", "H 3.77 0.56 2.33", "H 0.88 -1.35 3.72", "H -0.33 -0.09 3.41", "H 0.87 0.13 4.70", "H 0.36 2.09 2.34", "H 2.05 2.34 1.88", "H 1.59 2.35 3.59"]}, "run_times": ["the ground state of a molecule in VASP, in PBEsol and then RPBE and then r²SCAN and then HSE06 (43 atoms): 399 s on 16 vCPUs (Intel Xeon).", "a core hole of a molecule in VASP, in PBEsol and then RPBE and then r²SCAN and then HSE06, 4 runs (43 atoms): 310 to 507 s each on 16 vCPUs (AMD EPYC, Intel Xeon)."]}